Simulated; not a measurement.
{"formula": "Sn", "space_group": "Fm-3m", "property": "Mössbauer parameters", "of": {"nucleus": "119Sn"}, "method": {"name": "r²SCAN", "program": "dft", "known_error": "In our tests its isomer shifts missed 27 measured ones by 0.12 mm/s on average, and its splittings were typically a quarter off, and too large for tin(II)."}, "notes": ["The parameters are for atoms at rest.", "The isomer shift is against CaSnO₃ or SnO₂, from the density at the nucleus by a straight line that is fitted to measured shifts. How well it ranks similar crystals hasn't been tested.", "The values leave out spin–orbit coupling.", "The remaining notes are on the crystal's structure and ground state.", "r²SCAN puts grey tin, the reference for Sn, about 0.1 eV per atom too far below white tin, the metal (against the real difference in Mehl et al., arXiv:2010.07168). So a metal's formation energy can be about 0.1 eV too high for each Sn atom, as our fit to measured intermetallics also finds, with a wide scatter. That changes its energy above the hull only where elemental Sn is a competing phase."], "caution": "The crystal's structure or ground state is in some doubt; see the notes after the results.", "values": {"sites": {"Sn": {"isomer_shift_mm_per_s": 2.97, "quadrupole_splitting_mm_per_s": 0}}}, "structure": {"cell": {"a": 4.781}, "sites": [["Sn", "4a", 0, 0, 0]], "relaxed_in": "r²SCAN", "starting_structure": "a calculated one from the Materials Project"}, "ground_state": {"method": "r²SCAN", "program": "dft", "energy_above_hull_meV_per_atom": 246, "magnetic_order": "none"}, "notes_on_the_results": {"notes": ["By Löwdin's projections, Sn's valence shell holds 1.71 s and 2.25 p electrons. These counts move charge from anions to cations, so they compare only between sites with like neighbours, and to about 0.03 electron. In a few test crystals an s electron was worth about +3.6 mm/s of shift, and a p electron −0.4.", "The remaining notes are on the crystal's structure and ground state.", "The crystal's relaxation began in space group Immm with 1 atom in the primitive cell, and ended within 0.03 Å of the higher symmetry of space group Fm-3m.", "Started from a learned potential's guess instead, DFT relaxes the crystal into another form, with space group I4/mmm and 27.22 Å³ per atom, which is 16 meV per atom lower.", "Another structure of this formula, a measured one (COD 9008568) in space group Fd-3m, lies 246 meV per atom below the crystal."]}, "run_times": {"this_property": ["r²SCAN single point with electric field gradients, 2 runs (1 atom): 4 s (24×24×24 k-mesh) and 12 s (33×33×33 k-mesh) on 4 vCPUs (AMD EPYC).", "r²SCAN single point (1 atom, 20×20×20 k-mesh): 4 s on 4 vCPUs (AMD EPYC).", "Together these used 80 vCPU-seconds."]}}